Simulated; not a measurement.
{"formula": "Y2ScGa6", "space_group": "P6/mmm", "property": "relaxed structure and formation energy", "method": {"name": "r²SCAN", "program": "dft", "known_error": "On alloys and other crystals with few anions or none in our tests, it missed measured formation enthalpies by 0.05 eV per atom and volumes by 1.5% on average. Its competing phases and elements may have used any of our builds. Put on one zero, their energies agreed within 0.13 meV per atom in nine of ten, but about one magnetic run in fifty ended in another state."}, "notes": ["The hull is built from a list of measured and predicted phases of these elements, in the same method. Most of those were relaxed by a learned potential and then loosely by DFT, which in a few left the potential's cell as it was.", "In our tests the cohesive energies of 22 transition metals missed by 0.4 eV per atom on average, and a compound carries its elements' errors in proportion.", "The states at the Fermi level are averaged over about 0.1 eV.", "The formation energy is relative to hcp Y (ferromagnetic in r²SCAN, unlike the real metal; the moments lower that metal by about 40 meV per Y atom), hcp Sc (ferromagnetic in r²SCAN, unlike the real metal; the moments lower that metal by about 40 meV per Sc atom) and α-Ga.", "Our list of phases has no other structure of this formula, so none was compared."], "structure": {"cell": {"a": 7.192, "c": 4.038}, "sites": [["Y", "2c", "1/3", "2/3", 0], ["Sc", "1a", 0, 0, 0], ["Ga", "6k", 0.3311, 0, 0.5]], "relaxed_in": "r²SCAN", "before_relaxation": {"source": "a calculated one from the Alexandria database", "space_group": "P6/mmm", "cell": {"a": 7.44, "c": 3.736}, "sites": [["Y", "2c", "1/3", "2/3", 0], ["Sc", "1a", 0, 0, 0], ["Ga", "6k", 0.3303, 0, 0.5]]}}, "values": {"formation_energy_eV_per_atom": -0.696, "energy_above_hull_meV_per_atom": 28, "cohesive_energy_eV_per_atom": 3.95, "band_gap_eV": 0.0, "states_at_fermi_level_per_eV_per_atom": 0.38, "unenhanced_sommerfeld_coefficient_mJ_per_K2_per_mol_of_atoms": 0.89, "density_g_per_cm3": 5.89, "volume_Å3_per_atom": 20.1, "magnetic_order": "none", "dimensions_of_bonding": 3, "is_polar": false, "nearest_neighbours_Å": {"Ga–Ga": 2.38, "Sc–Ga": 3.12, "Y–Ga": 3.14}, "neighbours": {"Y": "12 Ga at 3.14 Å", "Sc": "12 Ga at 3.12 Å", "Ga": "3 Ga (2 at 2.38 and 1 at 2.43 Å), 2 Sc at 3.12 Å and 4 Y at 3.14 Å"}, "lowest_mixture_of_other_formulas": [{"formula": "YGa2", "space_group": "P6/mmm", "share_of_atoms": 0.667, "formation_energy_eV_per_atom": -0.773, "structure_is_from": "the Materials Project"}, {"formula": "ScGa2", "space_group": "Imma", "share_of_atoms": 0.333, "formation_energy_eV_per_atom": -0.624, "structure_is_from": "the Materials Project"}], "energy_above_that_mixture_meV_per_atom": 28}, "notes_on_the_results": {"notes": ["DFT reaches this structure both by itself and after a learned potential has taken the relaxation's first steps. No distortion of lower symmetry was looked for, except any that an order of spins or orbitals brings, so the crystal may be unstable against one.", "No lower state came from starting with parallel or opposed spins. The first, coarse run had moments, which died in the relaxation."]}, "run_times": {"relaxation_and_ground_state": ["The learned potential PET-MAD, first guess at the structure, which DFT may not use (9 atoms): 9 s on 4 vCPUs (Intel Xeon).", "r²SCAN single point, 11 runs: from 6 s (9 atoms, 225 k-points, light settings) to 19 s (18 atoms, 5×5×5 k-mesh, spin-polarised, light settings) on 4 vCPUs (AMD EPYC), summing to 1.9 min.", "r²SCAN single point, 2 runs (18 atoms, spin-polarised, light settings): 14 s (162 k-points) and 16 s (180 k-points) on 16 vCPUs (AMD EPYC).", "r²SCAN relaxation, 3 runs (9 atoms): from 8 s (588 k-points, 4 steps) to 12 s (250 k-points, spin-polarised, 5 steps) on 16 vCPUs (AMD EPYC), summing to 32 s.", "r²SCAN relaxation, 3 runs (9 atoms): from 10 s (112 k-points, 4 steps) to 20 s (250 k-points, 8 steps) on 4 vCPUs (AMD EPYC), summing to 41 s.", "r²SCAN single point with band energies (9 atoms, 360 k-points, bands at 120 k-points): 9 s on 16 vCPUs (AMD EPYC).", "Together these used 30 vCPU-minutes."]}}